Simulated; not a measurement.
{"material": "ZrO2 with Sn on 12.5% of the cation sites, stress-free", "series": ["ZrO2 with 4 X on cation sites, in a cell of 32 formula units, stress-free: the element X changes", "Fluorite oxides with 4 Sn on cation sites, in a cell of 32 formula units, stress-free: the host changes", "ZrO2 with n Sn on cation sites, in a cell of 32 formula units, stress-free: the number n changes"], "method": "Plane-wave PAW DFT in our DFT code, with static nuclei, in a neutral periodic cell of 32 formula units, Zr28Sn4O64. Structures were searched with the learned potential PET-MAD, which also proposed the steps, and relaxed on r²SCAN+rVV10's forces at the k-point (¼, ¼, ¼). Values in r²SCAN, PBEsol and LDA are each relaxed again in that functional, on its own lattice, and HSE06's are single points on the r²SCAN+rVV10 structures. Energies, gaps and charges are taken on four k-points that include Γ, after a search for lower electronic states, which also tries spin in the main method, and in the others if the gap is narrow. A gap is between the last filled and the first empty level there, a defect's included. The smooth cutoff is centred at 570 eV, or 510 eV in HSE06. The cell's edges are free and its angles held. The polar phase's long axis is a, its polar and spacer layers alternate along b, and its polar axis is c. Space groups are those of the pure oxides. The starting state was tested for a plateau by relaxing its atoms further, towards 0.001 eV/Å, and then its cell if they moved, and any fall of over 0.5 meV per formula unit was kept. The reversed states and any minimum on a route weren't tested so. The cations are in one fixed quasi-random arrangement. Coordinations are Hoppe's effective ones, with their weighted bond lengths. The dopants' and vacancies' sites aren't searched again in the reversed state, so it can differ in energy. Uniform reversal is a climbing elastic band on which the rows of anions along c are held in step, as is the ions' net shift along a and b. The atoms are otherwise free. A barrier is its top over the starting state. That top wasn't tested for a second unstable direction, so a lower way may lie beside it. The polarisation is half the charge that a reversal moves along c, by Berry phases. Those phases, and the images' and the reversed state's energies, are at (¼, ¼, ¼). The steepest slope is the field along c at which the band's own path would run downhill throughout. Nothing is relaxed in a field, so it only estimates the intrinsic coercive field. Real films switch by nuclei and moving walls, at lower fields. The free path holds no atoms, and its barrier depends on the cell's size. It was searched with PET-MAD, on which its way between the saddles rests. The other methods have only the saddle that is highest in the main one.", "known_errors": ["The checks against measurements give mean differences, for r²SCAN+rVV10 unless another method is named. Our marks were set beforehand. A value's is in brackets, and changes between compositions or stresses have to be within 50% of their size, with 80% going the right way.", "The polarisation by the tetragonal route, against spontaneous ones inferred from Y-doped HfO2 films: 12% off on 3 values (mark 20%). This met our marks.", "That polarisation, against √3 times the remanent one of (111) HfO2 films with Ce, Y or Zr: 2.1 times as large on 5 values (mark 20%); the changes are 46% off; 2 of 2 go the right way. This missed our marks. A remanent value counts only the part of a film that is polar and switches.", "The steepest slope of a uniform reversal's energy against its polarisation, on the route where it's least, against the coercive fields along c of (111) HfO2 films with Ce, Y or Zr: 7.7 times as large on 5 values (mark 50%). This missed our marks. Films switch by nuclei and moving walls.", "Barriers have no measured values. Other dopants weren't checked, nor the effects of vacancies or strain.", "VASP's r²SCAN+rVV10 differs by 4% on 22 barriers (of 74 meV per formula unit on average).", "In undoped crystals, on 24 barriers (of 106 meV per formula unit on average), the differences from the RPA are 5% for r²SCAN+rVV10, 7% for r²SCAN, 5% for PBEsol, 9% for LDA and 12% for HSE06.", "The free path is searched twice, the second time harder, and the lower sound one is kept. ", "Our DFT code warns that the Berry phases' mesh is coarse, but 2×2×4 k-points changed 15 polarisations by 0.3% at most.", "Another quasi-random arrangement of the dopants changed 48 uniform barriers by 11% on average, and 37 meV per formula unit at most."], "doubts": ["Some of these results are doubtful; see the notes after them."], "starting_state": {"r²SCAN+rVV10": {"a_b_c_A": [5.285, 5.051, 5.086], "volume_per_cation_site_A3": 33.94, "by_element": {"Sn": {"coordination": 6.3, "bond_A": 2.106, "bader_charge_e": 2.59}, "Zr": {"coordination": 6.7, "bond_A": 2.144, "bader_charge_e": 2.69}, "O": {"coordination": 3.4, "bond_A": 2.139, "bader_charge_e": -1.34}}, "mean_anion_shifts_from_fluorite_A": {"tetragonal_along_a": 0.368, "polar_along_c": 0.265, "antipolar_along_c": 0.278}}, "gap_eV": {"r²SCAN+rVV10": 4.21, "HSE06": 5.31}}, "uniform_reversal": {"by the tetragonal structure": {"motion": "The threefold oxygens go back through their fluorite sites, and the same layers end polar.", "barrier_meV_per_formula_unit": {"r²SCAN+rVV10": 35.4, "r²SCAN": 36.8, "PBEsol": 34.3, "LDA": 33.3, "HSE06": 37.4}, "HSE06_along_the_band": {"about": "The r²SCAN+rVV10 top is image 8, where the start is 0. HSE06 was run on each inner image whose r²SCAN+rVV10 energy over the start is positive and exceeds 80% of HSE06's at that top, and its highest counts as its top. Its own path wasn't relaxed.", "energy_by_image_meV_per_formula_unit": {"3": 23.6, "4": 33.1, "5": 34.3, "6": 37.4, "7": 34.6, "8": 33.3, "9": 24.9}}, "polarisation_uC_per_cm2": {"r²SCAN+rVV10": 49.2, "r²SCAN": 44.6, "PBEsol": 49.9, "LDA": 53.1}, "steepest_slope_as_a_field_there_and_back_MV_per_cm": {"r²SCAN+rVV10": [8.5, 8.6], "r²SCAN": [8.1, 8.0], "PBEsol": [9.0, 9.0], "LDA": [9.0, 8.8]}, "reversed_state's_energy_meV_per_formula_unit": {"r²SCAN+rVV10": 0.5, "r²SCAN": 1.5, "PBEsol": 0.1, "LDA": -0.4}, "r²SCAN+rVV10": {"band": "It began as a straight one by the undistorted tetragonal structure, since a band by way of the relaxed tetragonal minimum was higher.", "anions'_mean_travel_against_the_cations_A": 0.537, "effective_charge_of_an_anion_over_that_travel_e": -1.94, "images": {"charge_switched_uC_per_cm2": [0.0, 7.5, 14.7, 22.4, 32.3, 43.9, 48.6, 55.3, 65.9, 75.5, 83.3, 90.7, 98.4], "energy_meV_per_formula_unit": [0.0, 5.2, 17.2, 29.5, 35.3, 33.5, 34.2, 33.3, 35.6, 30.4, 18.0, 5.7, 0.5], "largest_force_left_eV_per_A": 0.04}}, "top": {"r²SCAN+rVV10": {"a_b_c_A": [5.271, 5.084, 5.086], "volume_per_cation_site_A3": 34.08, "by_element": {"Sn": {"coordination": 5.7, "bond_A": 2.079, "bader_charge_e": 2.59}, "Zr": {"coordination": 6.2, "bond_A": 2.133, "bader_charge_e": 2.69}, "O": {"coordination": 3.1, "bond_A": 2.126, "bader_charge_e": -1.34}}, "mean_anion_shifts_from_fluorite_A": {"tetragonal_along_a": 0.324, "polar_along_c": -0.089, "antipolar_along_c": -0.1}}, "gap_eV": {"r²SCAN+rVV10": 4.41, "HSE06": 5.49}}}, "with the layers changing roles": {"motion": "The spacer layers turn polar as the polar ones turn into spacers. Halfway is the Pbcn structure, or the tetragonal one where the antipolar shift vanishes.", "barrier_meV_per_formula_unit": {"r²SCAN+rVV10": 58.0, "r²SCAN": 32.7, "PBEsol": 61.7, "HSE06": 16.2}, "HSE06_along_the_band": {"about": "The r²SCAN+rVV10 top is image 4, where the start is 0. HSE06 was run on each inner image whose r²SCAN+rVV10 energy over the start is positive and exceeds 80% of HSE06's at that top, and its highest counts as its top. Its own path wasn't relaxed.", "energy_by_image_meV_per_formula_unit": {"1": -1.1, "2": 9.0, "3": 16.2, "4": 8.2, "5": -0.4, "6": -7.4, "7": -1.0, "8": 7.3, "9": 15.3, "10": 8.6, "11": -2.0}}, "another_way": "In r²SCAN+rVV10 this band keeps an antipolar shift halfway, as the Pbcn structure does. A second band to the same state, begun by the tetragonal structure, has a barrier of 33.2 meV per formula unit. So this route's other values aren't for the lowest way to that state. It's also under the other routes' barriers to reversal.", "polarisation_uC_per_cm2": {"r²SCAN+rVV10": 47.9, "r²SCAN": 42.9, "PBEsol": 49.1, "LDA": 52.7}, "steepest_slope_as_a_field_there_and_back_MV_per_cm": {"r²SCAN+rVV10": [10.5, 10.5], "r²SCAN": [7.3, 7.6], "PBEsol": [10.8, 10.9]}, "reversed_state's_energy_meV_per_formula_unit": {"r²SCAN+rVV10": 0.4, "r²SCAN": -0.6, "PBEsol": 0.7, "LDA": 1.2}, "no_field": "In LDA the band takes another way, or is too irregular for one.", "antipolar_shift_near_halfway_A": {"r²SCAN+rVV10": 0.36, "r²SCAN": 0.37, "PBEsol": 0.36, "LDA": 0.02}, "r²SCAN+rVV10": {"anions'_mean_travel_against_the_cations_A": 0.524, "effective_charge_of_an_anion_over_that_travel_e": -1.94, "images": {"charge_switched_uC_per_cm2": [0.0, 9.7, 20.8, 31.5, 42.2, 45.6, 48.7, 50.1, 53.7, 64.1, 74.6, 85.8, 95.8], "energy_meV_per_formula_unit": [0.0, 7.5, 28.6, 50.0, 58.1, 57.5, 57.3, 57.3, 58.0, 50.9, 30.1, 8.2, 0.4], "largest_force_left_eV_per_A": 0.04}}, "top": {"r²SCAN+rVV10": {"a_b_c_A": [5.57, 5.021, 5.162], "volume_per_cation_site_A3": 36.09, "by_element": {"Sn": {"coordination": 5.9, "bond_A": 2.065, "bader_charge_e": 2.61}, "Zr": {"coordination": 5.7, "bond_A": 2.096, "bader_charge_e": 2.7}, "O": {"coordination": 2.9, "bond_A": 2.092, "bader_charge_e": -1.34}}, "mean_anion_shifts_from_fluorite_A": {"tetragonal_along_a": 0.5, "polar_along_c": 0.039, "antipolar_along_c": 0.315}}, "gap_eV": {"r²SCAN+rVV10": 4.62, "HSE06": 5.73}}}, "across the cation planes": {"motion": "The threefold oxygens go on through a plane of cations, by the Pbcm structure. That moves charge the opposite way to the other two routes.", "barrier_meV_per_formula_unit": {"r²SCAN+rVV10": 129.6, "r²SCAN": 145.5, "PBEsol": 134.3, "LDA": 128.4, "HSE06": 165.4}, "polarisation_uC_per_cm2": {"r²SCAN+rVV10": 71.3, "r²SCAN": 75.4, "PBEsol": 70.8, "LDA": 69.5}, "steepest_slope_as_a_field_there_and_back_MV_per_cm": {"r²SCAN+rVV10": [12.9, 13.0], "r²SCAN": [13.6, 13.7], "PBEsol": [13.5, 13.6], "LDA": [13.8, 13.9]}, "reversed_state's_energy_meV_per_formula_unit": {"r²SCAN+rVV10": 0.3, "r²SCAN": 0.3, "PBEsol": 0.3, "LDA": 0.2}, "r²SCAN+rVV10": {"anions'_mean_travel_against_the_cations_A": 0.739, "effective_charge_of_an_anion_over_that_travel_e": -2.04, "images": {"charge_switched_uC_per_cm2": [0.0, 8.7, 18.6, 33.1, 51.3, 71.5, 92.7, 110.9, 124.3, 133.9, 142.6], "energy_meV_per_formula_unit": [0.0, 6.9, 28.2, 67.4, 109.7, 129.6, 107.8, 64.3, 27.9, 7.2, 0.3], "largest_force_left_eV_per_A": 0.03}}, "top": {"r²SCAN+rVV10": {"a_b_c_A": [5.286, 5.005, 4.987], "volume_per_cation_site_A3": 32.99, "by_element": {"Sn": {"coordination": 5.9, "bond_A": 2.08, "bader_charge_e": 2.58}, "Zr": {"coordination": 6.2, "bond_A": 2.132, "bader_charge_e": 2.68}, "O": {"coordination": 3.1, "bond_A": 2.111, "bader_charge_e": -1.33}}, "mean_anion_shifts_from_fluorite_A": {"tetragonal_along_a": 0.37, "polar_along_c": 0.624, "antipolar_along_c": 0.623}}, "gap_eV": {"r²SCAN+rVV10": 4.25, "HSE06": 5.27}}}}, "easiest_uniform_route": {"r²SCAN+rVV10": "with the layers changing roles", "r²SCAN": "with the layers changing roles", "note": "r²SCAN+rVV10 counts the second band with the layers changing roles. The other methods have only the first bands."}, "lowest_free_path_found": {"search": "PET-MAD relaxed 14 paths, towards 3 reversed states. The one that was kept, by its r²SCAN+rVV10 top, began as the route with the layers changing roles, taken as a moving front. It has 2 high summits in PET-MAD, of which r²SCAN+rVV10 refined 2. No path began from the second, lower band with the layers changing roles, which might have led to a lower one.", "barrier_meV_per_formula_unit": {"r²SCAN+rVV10": 26.9, "r²SCAN": 24.9, "PBEsol": 27.6, "LDA": 26.9}, "r²SCAN+rVV10": {"barrier_eV_per_cell": 0.86, "barrier_over_the_lowest_uniform_one": 0.81, "rows_of_oxygen_at_the_top": {"under a fifth of the way": 7, "on their way": 7, "over four fifths of the way": 2}}, "top": {"r²SCAN+rVV10": {"a_b_c_A": [5.279, 5.079, 5.097], "volume_per_cation_site_A3": 34.17, "by_element": {"Sn": {"coordination": 5.7, "bond_A": 2.065, "bader_charge_e": 2.59}, "Zr": {"coordination": 6.2, "bond_A": 2.133, "bader_charge_e": 2.69}, "O": {"coordination": 3.1, "bond_A": 2.124, "bader_charge_e": -1.34}}, "mean_anion_shifts_from_fluorite_A": {"tetragonal_along_a": 0.333, "polar_along_c": 0.087, "antipolar_along_c": 0.115}}, "gap_eV": {"r²SCAN+rVV10": 4.43, "HSE06": 5.52}}}, "changes": {"from": "ZrO2, stress-free", "the barrier to uniform reversal by the tetragonal structure, in meV per formula unit": {"r²SCAN+rVV10": -6.8, "r²SCAN": -4.0, "PBEsol": -7.2, "LDA": -5.7, "HSE06": -3.7, "methods_agree_on_the_sign": "yes"}, "the barrier to uniform reversal with the layers changing roles, in meV per formula unit": {"r²SCAN+rVV10": -51.1, "r²SCAN": -46.5, "PBEsol": -46.3, "HSE06": -43.3, "methods_agree_on_the_sign": "yes among these, but there is no value in LDA", "note": "The other case's record lists a doubt on this."}, "the barrier to uniform reversal across the cation planes, in meV per formula unit": {"r²SCAN+rVV10": 0.5, "r²SCAN": 3.1, "PBEsol": -0.5, "LDA": -2.3, "HSE06": 1.6, "methods_agree_on_the_sign": "no"}, "the barrier on the lowest free path found, in meV per formula unit": {"r²SCAN+rVV10": -15.3, "r²SCAN": -15.9, "PBEsol": -14.0, "LDA": -11.4, "methods_agree_on_the_sign": "yes", "note": "The two paths lead to different reversed states, by different routes, which the methods can rank differently. The two paths differ in kind, as only one has its rows in step at its top."}, "the polarisation that reverses by the tetragonal structure, in μC/cm²": {"r²SCAN+rVV10": -4.5, "r²SCAN": -7.1, "PBEsol": -4.6, "LDA": -3.3, "methods_agree_on_the_sign": "yes"}, "the polarisation that reverses across the cation planes, in μC/cm²": {"r²SCAN+rVV10": 4.8, "r²SCAN": 7.6, "PBEsol": 4.6, "LDA": 3.4, "methods_agree_on_the_sign": "yes"}}, "r²SCAN+rVV10_structure_at_the_top_by_the_tetragonal_structure": {"cell_A": [[10.542, 0.0, 0.0], [0.0, 10.168, 0.0], [0.0, 0.0, 10.173]], "fractional_positions": {"Sn": "0.9861 0.9988 0.0251; 0.2661 0.5022 0.2711; 0.4823 0.5083 0.5246; 0.5211 0.7520 0.7681", "Zr": "0.9977 0.0046 0.5223; 0.0057 0.2499 0.2712; 0.0047 0.2446 0.7768; 0.9899 0.4997 0.0267; 0.9990 0.5039 0.5210; 0.0042 0.7508 0.2724; 0.0072 0.7446 0.7765; 0.2599 0.0035 0.2718; 0.2503 0.9970 0.7754; 0.2454 0.2418 0.0245; 0.2417 0.2516 0.5253; 0.2487 0.4981 0.7774; 0.2476 0.7421 0.0232; 0.2404 0.7539 0.5243; 0.4946 0.9978 0.0191; 0.4867 0.0106 0.5266; 0.5077 0.2447 0.2734; 0.5100 0.2532 0.7715; 0.4937 0.4993 0.0191; 0.5057 0.7478 0.2743; 0.7551 0.0023 0.2761; 0.7549 0.0053 0.7689; 0.7409 0.2475 0.0238; 0.7484 0.2509 0.5210; 0.7543 0.5008 0.2761; 0.7567 0.5034 0.7695; 0.7423 0.7456 0.0257; 0.7505 0.7511 0.5208", "O": "0.1516 0.1197 0.1523; 0.1021 0.1329 0.4022; 0.1479 0.1211 0.6496; 0.0971 0.1067 0.9011; 0.0864 0.3576 0.1246; 0.1593 0.3815 0.3836; 0.0910 0.3655 0.6345; 0.1600 0.3512 0.8784; 0.1501 0.6139 0.1533; 0.0956 0.6372 0.4056; 0.1525 0.6209 0.6486; 0.0983 0.6096 0.8975; 0.0905 0.8634 0.1252; 0.1566 0.8780 0.3847; 0.0887 0.8660 0.6341; 0.1658 0.8490 0.8752; 0.4020 0.1252 0.1481; 0.3514 0.1349 0.3980; 0.3959 0.1451 0.6476; 0.3485 0.1168 0.9023; 0.3389 0.3805 0.1340; 0.4143 0.3882 0.3802; 0.3390 0.3987 0.6260; 0.4053 0.3749 0.8840; 0.4011 0.6265 0.1471; 0.3472 0.6338 0.3955; 0.4037 0.6481 0.6460; 0.3452 0.6147 0.9033; 0.3417 0.8805 0.1323; 0.4126 0.8872 0.3814; 0.3337 0.9013 0.6221; 0.4112 0.8726 0.8775; 0.6497 0.1162 0.1478; 0.6027 0.1117 0.3973; 0.6484 0.1329 0.6500; 0.5990 0.1223 0.8980; 0.5867 0.3594 0.1281; 0.6650 0.3523 0.3724; 0.5925 0.3835 0.6325; 0.6583 0.3696 0.8832; 0.6487 0.6146 0.1466; 0.5985 0.6104 0.4010; 0.6572 0.6375 0.6545; 0.5976 0.6220 0.8969; 0.5889 0.8596 0.1281; 0.6628 0.8535 0.3732; 0.5923 0.8803 0.6335; 0.6624 0.8679 0.8820; 0.8993 0.1276 0.1481; 0.8529 0.1299 0.3977; 0.8991 0.1315 0.6469; 0.8484 0.1332 0.8961; 0.8382 0.3838 0.1313; 0.9108 0.3860 0.3805; 0.8417 0.3878 0.6281; 0.9092 0.3870 0.8784; 0.8976 0.6297 0.1507; 0.8501 0.6283 0.3991; 0.9032 0.6301 0.6486; 0.8494 0.6312 0.8994; 0.8402 0.8842 0.1311; 0.9084 0.8858 0.3820; 0.8410 0.8899 0.6285; 0.9122 0.8881 0.8787"}}, "notes_on_the_results": {"doubts": ["In LDA the band with the layers changing roles settled on another way than in r²SCAN+rVV10, so its top (32.5 meV per formula unit) isn't counted as this route's barrier.", "The free path's top lies at 1.36 eV a cell in PET-MAD and 0.86 in r²SCAN+rVV10, where an atom has moved 0.51 Å from the path. So the search is a poor guide here, and it wasn't tested that this saddle still joins the two states."]}, "run_times": ["tighter r²SCAN+rVV10 relaxations of the phases in our DFT code, 13 runs (96 atoms): 51 to 487 s each on 8 vCPUs (AMD EPYC, Intel Xeon).", "one route's r²SCAN+rVV10 relaxations and elastic bands in our DFT code, with starts and steps from PET-MAD, 5 runs (96 atoms): 383 to 1,497 s each on 8 vCPUs (AMD EPYC, Intel Xeon).", "a search for paths with PET-MAD, and its r²SCAN+rVV10 saddles in our DFT code, 2 runs (96 atoms): 993 to 1,135 s each on 16 vCPUs (AMD EPYC, Intel Xeon).", "r²SCAN+rVV10 single points in our DFT code, with a search for lower electronic states and Bader charges (96 atoms): 987 s on 8 vCPUs (AMD EPYC).", "the phases, bands and saddle relaxed again in r²SCAN, in our DFT code, with steps from PET-MAD (96 atoms): 1,311 s on 8 vCPUs (AMD EPYC).", "tighter r²SCAN relaxations of the phases in our DFT code (96 atoms): 272 s on 8 vCPUs (AMD EPYC 9755).", "r²SCAN single points in our DFT code, with a search for lower electronic states (96 atoms): 703 s on 8 vCPUs (AMD EPYC 9755).", "the phases, bands and saddle relaxed again in PBEsol, in our DFT code, with steps from PET-MAD (96 atoms): 803 s on 8 vCPUs (AMD EPYC).", "tighter PBEsol relaxations of the phases in our DFT code (96 atoms): 103 s on 8 vCPUs (AMD EPYC).", "PBEsol single points in our DFT code, with a search for lower electronic states (96 atoms): 106 s on 8 vCPUs (AMD EPYC).", "the phases, bands and saddle relaxed again in LDA, in our DFT code, with steps from PET-MAD (96 atoms): 1,423 s on 8 vCPUs (AMD EPYC).", "tighter LDA relaxations of the phases in our DFT code (96 atoms): 190 s on 8 vCPUs (AMD EPYC 9755).", "LDA single points in our DFT code, with a search for lower electronic states (96 atoms): 180 s on 8 vCPUs (AMD EPYC 9755).", "HSE06 single points in our DFT code, with a search for lower electronic states, 3 runs (96 atoms): 48 to 94 s each on one H100.", "r²SCAN+rVV10 single points in our DFT code, with a search for lower electronic states and Berry phases (96 atoms): 1,395 s on 8 vCPUs (AMD EPYC).", "r²SCAN single points in our DFT code, with a search for lower electronic states and Berry phases (96 atoms): 2,682 s on 8 vCPUs (AMD EPYC 9755).", "PBEsol single points in our DFT code, with a search for lower electronic states and Berry phases (96 atoms): 307 s on 8 vCPUs (AMD EPYC).", "LDA single points in our DFT code, with a search for lower electronic states and Berry phases (96 atoms): 518 s on 8 vCPUs (AMD EPYC 9755).", "r²SCAN+rVV10 single points in our DFT code, with a search for lower electronic states, 3 runs (96 atoms): 65 to 219 s each on 16 vCPUs (AMD EPYC, Intel Xeon)."]}